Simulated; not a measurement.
{"formula": "Ca3Al2O6", "space_group": "I4/mmm", "property": "point defect", "of": {"defect": "Al vacancy"}, "method": {"name": "r²SCAN supercell at one k-point, searched from several starting structures in PBEsol, corrected for its size, and set against HSE06's band edges", "program": "VASP 6.6.1, with our DFT code for the band edges and the permittivity, and pydefect 0.10.1 for the correction", "known_error": "This sort of defect wasn't checked systematically, but donors' levels deeper than 0.1 eV were 0.4 eV from measured ones on average, and anion vacancies' 0.6 eV, and localised holes were up to 0.8 eV too deep; formation energies were 0.5 eV off for Schottky and Frenkel pairs, nearly all in halides, and a like calculation of neutral oxygen vacancies was 0.8 eV off."}, "notes": ["Charges from +1 to −3 were calculated, in a supercell of 99 atoms whose images lie 11.0 Å apart. There, at one mean-value k-point, away from Γ, VASP relaxed 25 defect structures with PBEsol, and then, with r²SCAN, the best at each charge that the defect held. A relaxation stops, often at its first step in the second functional, once it is predicted to gain under 4 meV more in the first or 8 meV in the second, and that gain is counted. One that runs out of steps may have up to 50 meV left. The size correction (after Kumagai and Oba) uses a static permittivity of 12.1 to 17.3 by axis.", "The remaining notes are on the crystal's structure and ground state.", "The gap in r²SCAN is typically 20 to 30% too narrow, by our tests."], "caution": "Some of these results are doubtful; see the notes after them.", "values": {"host_band_gap_eV": 4.21, "stable_charges": null, "transition_levels": [{"charges": "0/-1", "above_valence_band_eV": null, "below_conduction_band_eV": null}, {"charges": "-1/-2", "above_valence_band_eV": null, "below_conduction_band_eV": null}, {"charges": "-2/-3", "above_valence_band_eV": 1.38, "below_conduction_band_eV": 2.83, "kind": "hole localised at the defect"}], "formation_energy_with_fermi_level_at_valence_band_top_eV": {"0": 4.76, "-1": null, "-2": 5.42, "-3": 6.8}, "formation_energy_with_fermi_level_in_mid_gap_eV": 0.49, "growth_for_these_energies": {"favours_the_defect": "most", "chemical_potentials_from_elements_at_0_K_eV": {"Al": -6.8}, "in_equilibrium_with": ["the phases into which the crystal would decompose, in its place", "O₂ gas at 1000 K and 1 bar", "solid CaO from the Materials Project", "solid Ca₂Al₂O₅ from the Materials Project"]}, "opposite_growth": {"chemical_potentials_from_elements_at_0_K_eV": {"Al": -0.11}, "in_equilibrium_with": ["the phases into which the crystal would decompose, in its place", "solid CaO from the Materials Project", "solid Ca₂Al₂O₅ from the Materials Project", "solid CaAl₂ from the Materials Project"], "adds_to_formation_energy_eV": 6.69}, "unpaired_electrons": {"0": 1, "-1": 0, "-2": 1, "-3": 0}, "capture_of_a_carrier": {"charge_before": -2, "captures": "electron", "zero_phonon_line_eV": 2.82, "relaxation_energy_eV": 1.34, "mean_phonon_energy_meV": 67, "huang_rhys_factor": 20.0, "classical_barrier_to_nonradiative_capture_eV": 0.41, "emission_peak_if_radiative_eV": 1.48, "emission_width_at_300_K_eV": 0.76}}, "structure": {"cell": {"a": 3.655, "c": 18.892}, "sites": [["Ca", "2a", 0, 0, 0], ["Ca", "4e", 0, 0, 0.1829], ["Al", "4e", 0, 0, 0.3975], ["O", "4e", 0, 0, 0.3031], ["O", "8g", 0, 0.5, 0.0832]], "relaxed_in": "r²SCAN", "starting_structure": "a calculated one from the Open Quantum Materials Database"}, "ground_state": {"method": "r²SCAN", "program": "our DFT code", "energy_above_hull_meV_per_atom": 42, "magnetic_order": "none"}, "notes_on_the_results": {"notes": ["Aligned by the mean electrostatic potential, HSE06's valence-band top lies 0.82 eV below r²SCAN's, and its conduction-band bottom 0.18 eV above r²SCAN's, whose gap is 3.21 eV with the supercell's settings. Unless it is said below, a deep level stays put while those edges move, so its depth changes by that edge's shift.", "The charges' crossing (0/−3) lies 0.68 eV above the valence-band top. At the level (−2/−3) the hole is localised on a pair of O that were 2.53 Å apart. Its energy is taken from the orbital that it empties, in the distorted cell with that orbital filled, since r²SCAN would spread it out, and moves with the valence-band top from r²SCAN to HSE06.", "At a charge of −3, its 5 nearest O (at first 1.78 to 1.86 Å away) move about 0.2 Å outwards. At a charge of 0, with one unpaired electron and 71% of the atoms' spin on two O, its 5 nearest O (at first 1.78 to 1.86 Å away) move by up to 0.2 Å outwards and 0.5 Å inwards, and two O have formed a bond of 1.38 Å. At a charge of −2 the defect has the localised hole. It is shared by two O, which close from 2.53 to 2.28 Å and hold 47% and 34% of its orbital.", "At a charge of −1 it or the atoms near it can rearrange, but the best such structure that was found misses being stable by 0.21 eV where it comes nearest: one O atom nearby moves 2.5 Å, into the empty site, and then has 1 O at 1.45 Å.", "These energies put the crystal 42 meV per atom above its competing phases of other formulas, so it is taken as level with them, which narrows the chemical potentials' range or fixes them.", "At a charge of −2 the defect can capture an electron from the conduction-band bottom, which frees 2.82 eV. The atoms then move, by 2.0 amu^½ Å in mass-weighted distance, and give 1.34 eV to phonons, so the emission peaks at 1.48 eV. Of that relaxation, 0.42 eV is the correction for the cell's size, mostly for the ions' polarisation beyond it. The motion and its forces are only those within the cell. By the forces that set off that motion, the phonons' mean energy is 67 meV, and so the Huang–Rhys factor is 20. That makes the band 0.71 eV wide at half its height in the cold, and 0.76 eV at 300 K. The two states' parabolas cross 0.41 eV up, which is the classical barrier to capture without light. Any error in HSE06's gap passes into these energies. Stiff modes rule the phonons' mean energy, so the Huang–Rhys factor is a lower bound. In our tests in GaN, this method's emission peaks were 0.15 to 0.9 eV too low.", "At a charge of −1 or above, the vacancy's holes can bond the anions around it in many ways. So further starting structures brought those anions together, or moved one towards the empty site. The most promising new structures, if any, were also relaxed in r²SCAN, and count where it finds them clearly lower. A still lower one isn't ruled out. At a charge of +1, r²SCAN's own state would be stable. It is left out, since this method can't put a further hole's energy on the same footing as the trapped first one's, so the defect may well turn positive.", "These further numbers aren't settled. A state at a charge of +1 isn't counted, since this method can't put a further, loosely held hole on the same footing as the trapped first one. If it is counted, then by r²SCAN's own states, at +1, 0, −1, −2 and −3, without the trapped one, (+1/−1) lies 0.64 eV above the valence-band top.", "The closed shell at a charge of −1 came out unstable beside a stable open one, from whose structure it wasn't started. So a lower form or spin of it may have been missed, and its energy and levels aren't settled. Whether the perfect crystal traps a hole as deeply isn't known.", "These numbers aren't settled, and are only for information. The charges that came out stable are 0, −2 and −3. With the Fermi level at the valence-band top, the formation energy came out at 5.31 eV at a charge of −1. Counted from the valence-band top, the runs put the level (0/−2) at 0.33 eV.", "O₂ is taken as no richer than at 1000 K and 1 bar, and all else is at 0 K. With the Fermi level less than 1.94 eV below the conduction-band bottom its energy is below zero, so it would form until it had pushed the Fermi level back.", "The size correction reaches 1.5 eV, so the energy at a charge of −3 is less sure. Only the nearest neighbours are listed, so longer bonds may be left out. HSE06 often makes so wide a gap too narrow, by a few tenths of an eV or, in the widest, by over 2 eV, so levels may lie further from one edge or both than is given, and one just inside the true gap may be missed. The edges' error also passes into the formation energies of charged states, and of those with a shallow or localised carrier."]}, "run_times": {"this_property": ["Our DFT code, r²SCAN single point (11 atoms, 100 k-points): 6 s on 4 vCPUs (Intel Xeon Platinum 8488C).", "Our DFT code, HSE06 single point with band energies (11 atoms, 49 k-points, bands at 1 k-point): 10 s on 16 vCPUs (AMD EPYC).", "Our DFT code, r²SCAN single point with band energies (11 atoms, 144 k-points, bands at 4 k-points): 5 s on 4 vCPUs (Intel Xeon 6975P-C).", "Our DFT code, r²SCAN DFPT Γ-point phonons, permittivity and Born charges with their ground state (11 atoms, 100 k-points, further k-points of its own for the field's response): 15 s on 16 vCPUs (AMD EPYC).", "pydefect, finite-size charge corrections, 34 runs: 2 to 5 s each on 4 vCPUs, summing to 87 s.", "Its runs, timed or not, include those on the perfect crystal, and any on an element, but not those behind its hull of competing phases."]}}